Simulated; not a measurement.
{"formula": "Pb2TiO(SeO3)2ClF", "space_group": "P2_1", "property": "second-order optical susceptibility", "method": {"name": "r²SCAN perturbation theory to third order, for the electrons at low frequency with the ions held", "program": "The DFT code, with our own scripts for the figures over directions", "known_error": "In our tests on 17 crystals with gaps over 1.5 eV in r²SCAN, a main entry was typically 15% from the one measured with infrared light and at worst 3 times it, in NaNO₂, and small entries were far rougher."}, "notes": ["The response has local fields but no excitons, and keeps r²SCAN's own gap, which is about 2.8 eV on its k-mesh, though a mesh can miss the band edges.", "d is half of χ⁽²⁾, in Voigt's notation with x along a, y along b and z normal to both. Symmetry, and Kleinman's at low frequency, gives the entries that aren't listed, and all change sign in the inverted crystal.", "A powder's d is Kurtz and Perry's root mean square over orientations, which ignores phase matching. The largest d is a size, without its sign.", "Where a cation has a lone pair, as Pb, Bi and Sn can, r²SCAN can greatly overstate the polar distortion, as it did in PbTiO₃ and Sn₂P₂S₆.", "The tests that give the known error had no compound of Pb.", "The values leave out spin–orbit coupling.", "The remaining notes are on the crystal's structure and ground state.", "The gap in r²SCAN is typically 20 to 30% too narrow, by our tests."], "structure": {"cell": {"a": 8.363, "b": 5.38, "c": 10.792, "beta": 111.65}, "sites": [["Pb", "2a", 0.1668, 0, 0.1889], ["Pb", "2a", 0.2944, 0.5405, 0.5033], ["Ti", "2a", 0.3492, 0.5441, 0.9555], ["Se", "2a", 0.125, 0.0386, 0.8073], ["Se", "2a", 0.4902, 0.5451, 0.278], ["Cl", "2a", 0.1238, 0.0624, 0.4465], ["O", "2a", 0.0886, 0.5904, 0.2651], ["O", "2a", 0.1228, 0.7686, 0.892], ["O", "2a", 0.1689, 0.2599, 0.9312], ["O", "2a", 0.3246, 0.6095, 0.1293], ["O", "2a", 0.4169, 0.2965, 0.337], ["O", "2a", 0.4414, 0.7715, 0.3701], ["O", "2a", 0.4714, 0.8382, 0.9637], ["F", "2a", 0.3241, 0.4824, 0.7772]], "relaxed_in": "r²SCAN", "starting_structure": "a measured one from the Crystallography Open Database"}, "values": {"powder_d_pm_per_V": 1.62, "largest_d_with_pump_and_harmonic_polarised_alike_pm_per_V": 2.82, "light_polarised_for_that_d": "at θ = 45° from z and φ = 110° from x", "d_pm_per_V": {"d23": 1.88, "d22": 1.52, "d14": -0.75, "d16": -0.03}, "refractive_indices_for_light_polarised": {"at θ = 60° from z and φ = 180° from x": 1.957, "at θ = 30° from z and φ = 0° from x": 2.061, "along b": 2.164}, "miller_ratio_pm_per_V": 0.047}, "ground_state": {"method": "r²SCAN", "program": "dft", "energy_above_hull_meV_per_atom": 0, "magnetic_order": "none"}, "notes_on_the_results": {"notes": ["Miller's ratio is the powder's d over the cube of the mean linear susceptibility. The run bounds its own numerical error at 0.01 pm/V in an entry of d."]}, "run_times": {"this_property": ["r²SCAN DFPT Raman tensors and χ⁽²⁾ with their ground state (28 atoms, 45 k-points, further k-points of its own for the field's response): 6.2 min on 16 vCPUs (Intel Xeon)."]}}